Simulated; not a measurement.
{"property": "adsorption energy", "adsorbate": "HNEtMe", "adsorbate_name": "ethylmethylamine", "adsorbate_formula": "C3H9N", "surface": "bare NiAl(110)", "series": ["Adsorption of the secondary amines on bare NiAl(110), changing the alkyl groups", "Adsorption of HNEtMe on bare silicides and aluminides, changing the compound"], "definition": "The energy of the slab with one adsorbate, less those of the relaxed clean slab and the free adsorbate, so that a negative one means binding. It has no zero-point, thermal or spin–orbit term.", "method": "Plane-wave PAW DFT, with a dipole correction and Gaussian smearing of 0.2 eV, extrapolated to none. r²SCAN+rVV10 relaxed the slabs at a cutoff of 570 eV with a shifted 2×2 mesh, and their energies are single points with a Γ-centred 3×3 mesh. rev-vdW-DF2 and vdW-DF2 each relaxed the lowest structure and its references again, with no search of its own (so a looser form may be lower in it) and with the slab scaled to its own lattice, at 510 eV (570 for vdW-DF2). The free adsorbate is in a box, at Γ with 0.01 eV of smearing, relaxed from a conformer that the learned potential OrbMol chose. The DFT code's cutoffs are the middle of a smooth edge, and its single points have its search for lower electronic states. The slab's runs have no spin.", "slab": "The slab was cut from the bulk crystal, with 4 atomic layers. The lowest 2 are held at the bulk's places. Its cell has 32 Ni and 32 Al, and one adsorbate on one side, which is 1.08 per nm².", "search": "The learned potential PET-MAD with D3 and another learned potential proposed poses from 240 starts and 48 further moves. DFT took a few steps in 10 trials, and went on to relax 5. The search was for the whole molecule, and didn't look for its reactions, whose products may lie much lower. Starts were put in contact, so a barrier may lie between the gas and a structure here.", "known_errors": "Against 16 measured energies of NH₃ and small organic molecules on Cu, Ag, Au and Pt, r²SCAN+rVV10 failed our check. It missed them by 0.22 eV on average (31% of their mean), always binding too strongly, and changes between like cases by 0.22 eV (42%). The other methods' errors in the energies were 11% in rev-vdW-DF2, 34% in vdW-DF2 and 55% in RPBE (4 cases). Against the RPA on its own structures, on Cu, Ru, Mo and TiN, r²SCAN+rVV10 bound molecules more strongly by 0.42 eV on average (44%, in 38 cases), and atoms and radicals by 0.45 eV (12%, in 17). rev-vdW-DF2 did so by 21% and 13%. In 70 random cases, two searches that were at least as thorough as this one differed by over 0.05 eV in five (by up to 1.2 eV, or about 50%), and in a sixth only one of them found a minimum with the molecule whole. So a lower structure is missed in a few per cent or more. In 25 cases, 1.3 to 2 times the area moved the energy by 0.02 eV on average (1%), and 0.19 at most. On ten metallic faces two more held layers moved CO's and O's energies by 0.06 eV on average (2%), and by 0.13 at most.", "adsorption_energy_eV": {"r²SCAN+rVV10": -1.21, "rev-vdW-DF2": -1.11, "vdW-DF2": -0.82}, "agreement": "The 3 functionals agree on the sign. They span 0.39 eV, or 32% of r²SCAN+rVV10's value.", "log10_of_the_desorption_rate_per_s": {"about": "Only an estimate, which takes the binding energy for the barrier. Its prefactor of 1e16 per second is assumed, and could be off by two or three powers of ten. Each 0.1 eV of error in the energy is about another, and r²SCAN+rVV10 mostly binds too strongly, so the true rate is probably higher, and may lie outside the range. A reaction may come first.", "150 °C": {"r²SCAN+rVV10": 2, "range_over_the_functionals": [2, 6]}, "300 °C": {"r²SCAN+rVV10": 5, "range_over_the_functionals": [5, 9]}}, "in_r²SCAN+rVV10": {"geometry": {"about": "A bond here is a distance within 0.4 Å of the sum of two covalent radii, or 0.3 Å with H.", "binding": "Its N is bonded to 1 Al of the surface.", "bonds_to_the_surface": {"adsorbate N (which had bonds to 2 C and 1 H) to surface Al": {"ang": [2.11], "bond_index_ICOBI": [0.4]}}, "height_of_its_lowest_N_over_the_outermost_Al_and_Ni_ang": 2.43, "its_most_changed_bonds_free_and_adsorbed_ang": {"C–N": [[1.455, 1.485], [1.452, 1.477]], "C–H": [[1.106, 1.093], [1.103, 1.091], [1.09, 1.093], [1.093, 1.09]]}, "angles_free_and_adsorbed_deg": {"at its bonded N": [[108.9, 109.5, 112.6], [107.0, 108.4, 112.4]]}, "largest_move_in_the_slab_but_for_H_ang": {"Al": 0.24}, "shortest_distance_to_its_periodic_images_ang": 5.75}, "parts_of_the_energy_eV": {"straining_the_slab": 0.13, "straining_the_adsorbate": 0.1, "between_its_periodic_images_without_the_slab": 0.0, "joining_the_two_in_those_shapes": -1.44}, "rVV10's_term_within_the_whole_eV": -0.32, "bader_charges_e": {"net_on_the_adsorbate's_atoms": -0.08, "at_its_closest_bonds_before_and_after": {"adsorbate N (which had bonds to 2 C and 1 H)": [-1.03, -1.23], "surface Al": [1.51, 1.81]}}, "dipole_of_the_free_adsorbate_debye": 0.9, "work_function_clean_and_covered_eV": [4.87, 3.56], "other_relaxed_structures": [{"binding": "Its N is bonded to 1 Al of the surface.", "closest_bonds": ["adsorbate N (which had bonds to 2 C and 1 H) to surface Al, 2.12 Å"], "energy_from_the_same_zero_eV": -1.17}, {"binding": "No atom of it is within bonding distance of the surface, and it has no ordinary hydrogen bond.", "energy_from_the_same_zero_eV": -0.47}], "structure": {"about": "In Å, from the slab's nearest atom, with z along the outward normal.", "cell_ang": [[11.43, 0.0, 0.0], [-5.715, 8.082, 0.0], [0.0, 0.0, 27.0]], "adsorbate": ["C -0.64 1.46 4.11", "C -0.99 0.88 2.75", "N 0.14 0.17 2.10", "C 0.49 -1.09 2.79", "H -1.50 2.03 4.48", "H 0.20 2.15 4.03", "H -0.40 0.70 4.85", "H -1.82 0.18 2.80", "H -1.29 1.68 2.06", "H 0.95 0.79 2.14", "H -0.36 -1.77 2.70", "H 1.35 -1.55 2.29", "H 0.72 -0.92 3.84"], "nearest_atoms_of_the_slab": ["Al 0.00 0.00 0.00", "Ni -1.43 2.03 -0.45", "Ni 1.45 -2.01 -0.45", "Ni 1.45 2.03 -0.45", "Al 2.89 0.01 -0.28", "Al -2.86 0.00 -0.28", "Ni -1.42 -2.01 -0.44", "Al 0.01 4.04 -0.25", "Al -2.85 4.05 -0.25", "Al 0.02 -4.03 -0.25"]}}, "as_the_other_functionals_relaxed_it": {"rev-vdW-DF2": {"lattice_longer_by_percent": 0.8, "bond_from_its_N_to_Al_ang": 2.13}, "vdW-DF2": {"lattice_longer_by_percent": 2.8, "bond_from_its_N_to_Al_ang": 2.2}}, "orbital_levels_from_the_vacuum_eV": {"about": "An empty level within 1.2 eV of the vacuum is left out.", "r²SCAN+rVV10": {"free_adsorbate": {"highest_filled": -5.27}}}, "runs_below": "They are those on the slab with its adsorbate, and any that ran out of memory. The references' had like inputs, and are left out with their warnings. The first steps were stopped after six on purpose, which the DFT code can call a failure.", "run_times": ["relaxations with a learned potential, and not DFT (77 atoms): 29 s on one shared H100.", "search for poses with the learned potential PET-MAD-S 1.6.0 and D3 (77 atoms): 714 s on 16 vCPUs (AMD EPYC).", "r²SCAN+rVV10 first steps from several poses in the DFT code, 3 runs (77 atoms): 688 to 749 s each on 8 vCPUs (AMD EPYC, Intel Xeon).", "r²SCAN+rVV10 relaxation, 4 runs (77 atoms): 55 to 1,239 s each on 8 vCPUs (AMD EPYC, Intel Xeon).", "r²SCAN+rVV10 single point, 4 runs (77 atoms): 321 to 741 s each on 8 vCPUs (AMD EPYC, Intel Xeon).", "rev-vdW-DF2 relaxation (77 atoms): 234 s on 8 vCPUs (Intel Xeon).", "rev-vdW-DF2 single point (77 atoms): 89 s on 8 vCPUs (Intel Xeon).", "vdW-DF2 relaxation (77 atoms): 206 s on 8 vCPUs (AMD EPYC).", "vdW-DF2 single point (77 atoms): 101 s on 8 vCPUs (AMD EPYC)."]}